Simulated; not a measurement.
{"title": "On β-Si₃N₄(0001) with 6.0 F and 6.0 NH per nm², AlCl₂(CH₃) hands one Cl to one Si atom, and leaves with one of the surface's halogen atoms", "sort": "barrier of a ligand exchange", "process": "A model of a step in thermal atomic layer etching. Materials and reagents are varied systematically, so this pair needn't be a known or workable etch.", "equation": "F* + AlCl₂(CH₃) → Cl* + AlFCl(CH₃)", "notation": "A star marks what is bound to the surface. Each gas is the one written molecule, though some would condense or form dimers, as those of Al and Ga do strongly.", "surface": "β-Si₃N₄(0001) with 6.0 F and 6.0 NH per nm². The reacting atom is one of the top Si atoms, chosen for its bonds to F. It starts with 3 N and 1 F as neighbours, of which 1 F is terminal. Only paths that hand the ligand to that atom were searched.", "series": [{"series": "On fluorides and fluorinated surfaces, AlCl₂(CH₃) hands one Cl to a metal atom, and leaves with one of the surface's halogen atoms", "what_changes": "the surface", "here": "β-Si₃N₄(0001) with 6.0 F and 6.0 NH per nm²"}, {"series": "On β-Si₃N₄(0001) with 6.0 F and 6.0 NH per nm², a reagent hands one Cl to one Si atom, and leaves with one of the surface's halogen atoms", "what_changes": "the reagent", "here": "AlCl₂(CH₃)"}, {"series": "On β-Si₃N₄(0001) with 6.0 F and 6.0 NH per nm², a compound of Al hands one Cl to one Si atom, and leaves with one of the surface's halogen atoms", "what_changes": "the ligands that stay", "here": "AlCl₂(CH₃)"}], "method": {"slab": "The slab was cut from the bulk crystal, with five atomic planes. Its lowest layers are held at the bulk's places, and their cut bonds are capped with H. Its top was annealed with the learned potential PET-MAD-S 1.6, and r²SCAN+rVV10 then chose among several forms. For this record DFT relaxed all but the 60 held atoms of the slab's 141 (Si₄₅N₆₀H₂₇F₉), in a periodic cell of 13.16 by 13.16 Å at 120° (1.50 nm²) that is 25 Å high.", "dft": "Plane-wave PAW DFT, with a cutoff of 570 eV (around which the plane waves fade out), the Γ point alone, Gaussian smearing of 0.02 eV and a dipole correction. Each gas is one molecule in a box, at the same cutoff. Structures were converged on r²SCAN+rVV10's own forces, to 0.03 eV/Å unless a doubt says otherwise, by our optimiser, in which a learned potential only chooses the next point. Each energy is then a single point with a search for lower electronic states, magnetic ones included. The values in HSE06-D3(BJ), rev-vdW-DF2, RPBE and ωB97M-V are such single points on r²SCAN+rVV10's structures, and not those methods' own minima or saddles. RPBE has no dispersion term, so can put a state that dispersion binds, as it does a large adsorbed molecule, far too high.", "search": "Paths were searched with the potential PET-MAD (PET-MAD-S 1.6, learned from r²SCAN without spin), with D3(BJ) added. From 2 choices of reacting atoms it relaxed 219 poses with the bonds half made, tried to climb from 31 of them to saddles, and drove the bonds from 20 other starts, and found 5 paths, repeats included. 3 of the lowest paths were then tried in DFT. The record gives one that runs downhill from the gas if there is one, and otherwise the lowest, preferring those without side reactions. Each saddle has a negative curvature in DFT, and was followed down on both sides. A lower path, or another reaction altogether, may exist. Any barrier between the gas and the path's start wasn't searched for in DFT. Where a path's products lie above its saddle, it was ranked mostly by their energy in the potential. The potential also searched for deeper bound states, from about 30 starts in which the ligand had already passed. In r²SCAN+rVV10, none had a rise to the products over 0.1 eV above the path's largest.", "clusters": "A value “on a cluster” is the slab's in ωB97M-V, plus the named method's less ωB97M-V's on CH12AlCl2F2N3Si2, which is cut from each structure around the reacting atoms, with H on its 8 cut bonds. A gas is its own cluster. Those runs are the DFT code's, all-electron and scalar-relativistic, with the functionals in x2c-TZVPPall with added diffuse functions, and with no counterpoise correction. CCSD(T) is on restricted Hartree–Fock orbitals, with a frozen core and frozen natural orbitals, in x2c-TZVPPall, and MP2 adds the step to x2c-QZVPPall with diffuse functions, without extrapolating. Whatever the cluster leaves out, such as most of a molecule's binding by dispersion, stays the hybrid's. As a test of the cut, the change from r²SCAN+rVV10 to ωB97M-V in the barrier differs by 0.01 eV between cluster and slab, or 1% of that value.", "zero_point_terms": "They are harmonic, from the vibrations of 13 atoms at and around the reacting bonds, with all the others held.", "warnings": "The optimiser's points go through the program's interface for dynamics, which can warn of a trajectory's energy whenever the search jumps to an unrelated structure. A real change of electronic state at a given structure shows against its single point, and is then listed as a doubt."}, "known_errors": ["This sort missed our check against the temperatures at which chlorosilanes begin to exchange Cl for F on fluoride powders, which tests only an order. Over 14 cases, the path's highest point over the free reagent in r²SCAN+rVV10 put 16 of 22 like pairs (73%) in the measured order, where the mark was 75% and chance gives 50%. No other reagent or sort of surface was tested. Si(CH₃)₄, which doesn't react, lay above SiCl₄ on 5 of the 5 fluorides that have both values, where the mark was 5 of 6. No single step's measured barrier was found.", "A search with twice the effort and another seed led DFT to a highest saddle or a product over 0.1 eV lower in 8 of 28 repeated cases (by up to 1.19 eV), and to another sort of outcome in 3. On bare oxides alone, it found a lower one in 4 of 7. A finer k-mesh changed 14 cases' energies by 0.003 eV on average (0.4% of their mean size), and by at most 0.01.", "Molecules and crystals passed our check of the changes between like cases, against measured or tabulated enthalpies, which include the vibrations that these energies lack. r²SCAN+rVV10's mean errors, with their shares of the enthalpies' mean size, were 0.17 eV (5%) for 19 sublimations of halides, 0.10 eV (9%) for 13 gaseous dimers and adducts, 0.31 eV (33%) for 9 gas reactions that each exchange two to four F for Cl (half of it from InF₃ alone) and 0.33 eV (35%) for 4 reactions that form gaseous acetylacetonates. In the first two groups its values mostly lie above the enthalpies. On r²SCAN+rVV10's structures the four shares were 4, 8, 50 and 52% in HSE06-D3(BJ); 11, 10, 39 and 46% in rev-vdW-DF2; 43, 42, 41 and 53% in RPBE; 4, 5, 35 and 24% in ωB97M-V.", "Energies are electronic ones, extrapolated to no smearing, with no zero-point, thermal or entropy terms and no spin–orbit coupling. They hold for this slab and coverage, and the slab's size wasn't varied for this case."], "doubts": ["Some of these results are doubtful; see the notes after them."], "reacting_bonds": {"site_and_mechanism": "Al goes to a terminal F of the same Si atom", "bonds_to_form": ["Cl143–Si85", "Al142–F133"], "bonds_to_break": ["Al142–Cl143"], "bonds_free_to_break_or_stay": ["F133–Si85"]}, "outcome": "Two saddles were found on the path.", "values": [{"quantity": "barrier", "definition": "The energy of saddle 1 less that of the path's start. It's the path's largest rise from a minimum to a later saddle.", "eV": {"r²SCAN+rVV10": 1.51, "CCSD(T) on a cluster": 1.64, "HSE06-D3(BJ)": 1.54, "rev-vdW-DF2": 1.39, "RPBE": 1.59, "ωB97M-V": 1.54}, "agreement": "The slab's 4 methods with dispersion span 0.15 eV, or 10% of r²SCAN+rVV10's value.", "zero_point_term_to_add_eV": {"r²SCAN+rVV10": -0.02}}, {"quantity": "saddle's energy from the gas", "definition": "The energy of saddle 1 less that of the reactants apart. It's negative where the saddle lies below the gas's level.", "eV": {"r²SCAN+rVV10": 0.57, "CCSD(T) on a cluster": 0.7, "HSE06-D3(BJ)": 0.55, "rev-vdW-DF2": 0.62, "RPBE": 1.6, "ωB97M-V": 0.58}, "agreement": "The slab's 4 methods with dispersion agree on the sign, and span 0.07 eV, or 12% of r²SCAN+rVV10's value. RPBE, without dispersion, has the same sign as r²SCAN+rVV10.", "zero_point_term_to_add_eV": {"r²SCAN+rVV10": 0.02}}, {"quantity": "reverse barrier", "definition": "The energy of saddle 1 less that of the path's end. It's the largest such rise on the way back from the path's end.", "eV": {"r²SCAN+rVV10": 1.17, "CCSD(T) on a cluster": 1.31, "HSE06-D3(BJ)": 1.24, "rev-vdW-DF2": 1.09, "RPBE": 1.14, "ωB97M-V": 1.2}, "agreement": "The slab's 4 methods with dispersion span 0.15 eV, or 13% of r²SCAN+rVV10's value.", "zero_point_term_to_add_eV": {"r²SCAN+rVV10": -0.01}}, {"quantity": "adsorption energy", "definition": "The energy of the path's start less that of the reactants apart. It's negative where the gas binds. That state is a chemically bound adduct, with Al142–F133 formed. Only places near the reacting sites were searched.", "eV": {"r²SCAN+rVV10": -0.94, "CCSD(T) on a cluster": -0.94, "HSE06-D3(BJ)": -0.99, "rev-vdW-DF2": -0.76, "RPBE": 0.01, "ωB97M-V": -0.95}, "agreement": "The slab's 4 methods with dispersion agree on the sign, and span 0.23 eV, or 24% of r²SCAN+rVV10's value.", "zero_point_term_to_add_eV": {"r²SCAN+rVV10": 0.04}}, {"quantity": "reaction energy", "definition": "The energy of the products apart less that of the reactants apart. It's negative where the step releases energy. The surface after was relaxed from this path's end, and may not be in its lowest form.", "eV": {"r²SCAN+rVV10": 0.42, "CCSD(T) on a cluster": 0.38, "HSE06-D3(BJ)": 0.31, "rev-vdW-DF2": 0.33, "RPBE": 0.47, "ωB97M-V": 0.37}, "agreement": "The slab's 4 methods with dispersion agree on the sign, and span 0.11 eV, or 26% of r²SCAN+rVV10's value. RPBE, without dispersion, has the same sign as r²SCAN+rVV10.", "zero_point_term_to_add_eV": {"r²SCAN+rVV10": -0.01}}, {"quantity": "reaction energy before anything leaves", "definition": "The energy of the path's end less that of the reactants apart.", "eV": {"r²SCAN+rVV10": -0.6, "CCSD(T) on a cluster": -0.61, "HSE06-D3(BJ)": -0.69, "rev-vdW-DF2": -0.47, "RPBE": 0.45, "ωB97M-V": -0.62}, "agreement": "The slab's 4 methods with dispersion agree on the sign, and span 0.22 eV, or 37% of r²SCAN+rVV10's value. RPBE, without dispersion, has the opposite sign to r²SCAN+rVV10.", "zero_point_term_to_add_eV": {"r²SCAN+rVV10": 0.03}}, {"quantity": "desorption energy of what leaves", "definition": "The energy of the products apart less that of the path's end. It includes the surface's relaxation afterwards, and no barrier to it was searched for.", "eV": {"r²SCAN+rVV10": 1.02, "CCSD(T) on a cluster": 0.99, "HSE06-D3(BJ)": 1.0, "rev-vdW-DF2": 0.8, "RPBE": 0.02, "ωB97M-V": 0.98}, "agreement": "The slab's 4 methods with dispersion agree on the sign, and span 0.22 eV, or 22% of r²SCAN+rVV10's value.", "zero_point_term_to_add_eV": {"r²SCAN+rVV10": -0.04}}], "rate_constants": {"about": "log₁₀ of rates in s⁻¹ over one saddle at one site, by harmonic transition-state theory. Each takes its method's energies, and r²SCAN+rVV10's quantum vibrations of the atoms that the zero-point terms cover, with those under 50 cm⁻¹ raised to that. The spread is that of the methods with dispersion. It isn't the whole error, since tunnelling, other paths, anharmonic motion and the other atoms' entropy are left out. None is given where a barrier is too low for the theory, or from a molecule that the method binds by under 3kT. They haven't been checked against measurements, and aren't rates of growth or etching.", "tables": [{"of": "From the gas over saddle 1. It's for a free site and an ideal gas at 1 Torr, and holds while adsorbed molecules mostly desorb again. None is given where they would mostly fill the site.", "rates": [{"celsius": 150, "log10_per_second": {"r²SCAN+rVV10": -7.5, "CCSD(T) on a cluster": -9.1, "HSE06-D3(BJ)": -7.3, "rev-vdW-DF2": -8.2, "RPBE": -19.8, "ωB97M-V": -7.7}, "spread_in_decades": 1.8}, {"celsius": 250, "log10_per_second": {"r²SCAN+rVV10": -6.1, "CCSD(T) on a cluster": -7.3, "HSE06-D3(BJ)": -5.9, "rev-vdW-DF2": -6.6, "RPBE": -16.0, "ωB97M-V": -6.2}, "spread_in_decades": 1.4}, {"celsius": 350, "log10_per_second": {"r²SCAN+rVV10": -5.1, "CCSD(T) on a cluster": -6.1, "HSE06-D3(BJ)": -4.9, "rev-vdW-DF2": -5.5, "RPBE": -13.4, "ωB97M-V": -5.2}, "spread_in_decades": 1.2}]}, {"of": "From the path's start over saddle 1. The molecule can desorb instead, so this doesn't rank gases by how readily they react.", "rates": [{"celsius": 150, "log10_per_second": {"r²SCAN+rVV10": -5.4, "CCSD(T) on a cluster": -6.9, "HSE06-D3(BJ)": -5.7, "rev-vdW-DF2": -3.9, "RPBE": null, "ωB97M-V": -5.7}, "spread_in_decades": 3.0}, {"celsius": 250, "log10_per_second": {"r²SCAN+rVV10": -2.0, "CCSD(T) on a cluster": -3.2, "HSE06-D3(BJ)": -2.3, "rev-vdW-DF2": -0.8, "RPBE": null, "ωB97M-V": -2.2}, "spread_in_decades": 2.4}, {"celsius": 350, "log10_per_second": {"r²SCAN+rVV10": 0.3, "CCSD(T) on a cluster": -0.7, "HSE06-D3(BJ)": 0.1, "rev-vdW-DF2": 1.3, "RPBE": null, "ωB97M-V": 0.1}, "spread_in_decades": 2.0}]}, {"of": "Backwards from the path's end over saddle 1. The molecule can desorb instead, so this doesn't rank gases by how readily they react.", "rates": [{"celsius": 150, "log10_per_second": {"r²SCAN+rVV10": -1.4, "CCSD(T) on a cluster": -3.1, "HSE06-D3(BJ)": -2.2, "rev-vdW-DF2": -0.5, "RPBE": null, "ωB97M-V": -1.8}, "spread_in_decades": 2.6}, {"celsius": 250, "log10_per_second": {"r²SCAN+rVV10": 1.2, "CCSD(T) on a cluster": -0.2, "HSE06-D3(BJ)": 0.6, "rev-vdW-DF2": 1.9, "RPBE": null, "ωB97M-V": 0.9}, "spread_in_decades": 2.1}, {"celsius": 350, "log10_per_second": {"r²SCAN+rVV10": 3.0, "CCSD(T) on a cluster": 1.9, "HSE06-D3(BJ)": 2.5, "rev-vdW-DF2": 3.6, "RPBE": null, "ωB97M-V": 2.8}, "spread_in_decades": 1.7}]}]}, "notes": ["The bond Al142–F133 is already made at the path's start, so the reagent is chemically bound there, and any barrier to that bond's forming is unknown."], "states": {"about": "All of these are r²SCAN+rVV10's, unless a key names another method. An atom's number is its place in the cell, and a bonded neighbour is any atom within about 1.3 times the sum of the covalent radii, which at a saddle can be a mere contact. Energies count from the surface before the step, with any arriving gas far away. An imaginary wavenumber is from DFT's curvature along a direction that the optimiser's model gave, so its size is a lower limit. Stiff vibrations are the harmonic ones above 1300 cm⁻¹, of the atoms around the reacting bonds alone. A slab's gap and edges are those of the whole thin slab at its k-points, surface states and underside included, so they aren't the material's own. Where a molecule has no bound empty level, its LUMO is a state of its box. The dipole is the whole cell's, and is positive where its positive end is on top.", "in_order": [{"state": "the surface before the step", "is": "a minimum", "lengths_Å": {"F133–Si85": 1.59}, "stiff_vibrations_per_cm": [3558], "bonded_neighbours_Å": {"Si85": "F133 1.59, N99 1.69, N94 1.71, N79 1.72", "F133": "Si85 1.59"}, "bader_charges_e": {"Si85": 3.27, "F133": -0.88}, "gap_eV": {"r²SCAN+rVV10": 4.66, "HSE06-D3(BJ)": 5.05}, "band_edges_from_the_vacuum_eV": {"r²SCAN+rVV10": {"highest_filled": -6.26, "lowest_empty": -1.6}, "HSE06-D3(BJ)": {"highest_filled": -6.92, "lowest_empty": -1.87}}, "dipole_e_Å": -0.94}, {"state": "the arriving gas", "is": "a molecule of AlCH₃Cl₂", "lengths_Å": {"Al142–Cl143": 2.09}, "stiff_vibrations_per_cm": [1441, 1443, 3030, 3098, 3125], "bonded_neighbours_Å": {"Al142": "C145 1.92, Cl144 2.09, Cl143 2.09", "Cl143": "Al142 2.09"}, "bader_charges_e": {"Al142": 2.39, "Cl143": -0.83}, "homo_lumo_gap_eV": {"r²SCAN+rVV10": 6.51, "HSE06-D3(BJ)": 7.2}}, {"state": "the path's start", "is": "a minimum", "energy_eV": -0.94, "lengths_Å": {"Cl143–Si85": 3.74, "Al142–F133": 1.93, "Al142–Cl143": 2.12, "F133–Si85": 1.66}, "stiff_vibrations_per_cm": [1450, 1455, 3016, 3084, 3105, 3516], "bonded_neighbours_Å": {"Si85": "F133 1.66, N99 1.68, N94 1.70, N79 1.70", "F133": "Si85 1.66, Al142 1.93", "Al142": "F133 1.93, C145 1.93, Cl143 2.12, Cl144 2.13", "Cl143": "Al142 2.12"}, "bader_charges_e": {"Si85": 3.26, "F133": -0.94, "Al142": 2.45, "Cl143": -0.83, "sum over the atoms from the gas": 0.05}, "gap_eV": {"r²SCAN+rVV10": 4.66, "HSE06-D3(BJ)": 5.05}, "dipole_e_Å": -1.38}, {"state": "saddle 1", "is": "a saddle", "energy_eV": 0.57, "lengths_Å": {"Cl143–Si85": 2.4, "Al142–F133": 1.73, "Al142–Cl143": 2.25, "F133–Si85": 2.4}, "angles_deg": {"Al142–Cl143–Si85": 95, "F133–Si85–Cl143": 68, "Cl143–Al142–F133": 83, "Si85–F133–Al142": 112}, "imaginary_wavenumber_per_cm": 147, "stiff_vibrations_per_cm": [1441, 1451, 3019, 3091, 3098, 3565], "bonded_neighbours_Å": {"Si85": "N99 1.69, N94 1.71, N79 1.74, Cl143 2.40", "F133": "Al142 1.73", "Al142": "F133 1.73, C145 1.93, Cl144 2.11, Cl143 2.25", "Cl143": "Al142 2.25, Si85 2.40"}, "bader_charges_e": {"Si85": 3.11, "F133": -0.9, "Al142": 2.46, "Cl143": -0.78}, "gap_eV": {"r²SCAN+rVV10": 3.74, "HSE06-D3(BJ)": 4.62}, "dipole_e_Å": -1.13}, {"state": "intermediate 1", "is": "a minimum", "energy_eV": -0.38, "lengths_Å": {"Cl143–Si85": 2.15, "Al142–F133": 1.68, "Al142–Cl143": 2.44, "F133–Si85": 4.13}}, {"state": "saddle 2", "is": "a saddle", "energy_eV": -0.11, "lengths_Å": {"Cl143–Si85": 2.08, "Al142–F133": 1.66, "Al142–Cl143": 3.31, "F133–Si85": 4.3}, "angles_deg": {"Al142–Cl143–Si85": 141, "F133–Si85–Cl143": 42, "Cl143–Al142–F133": 67, "Si85–F133–Al142": 110}, "imaginary_wavenumber_per_cm": 25, "stiff_vibrations_per_cm": [1440, 1447, 3031, 3103, 3127, 3563], "bonded_neighbours_Å": {"Si85": "N99 1.69, N94 1.71, N79 1.73, Cl143 2.08", "F133": "Al142 1.66", "Al142": "F133 1.66, C145 1.92, Cl144 2.08", "Cl143": "Si85 2.08"}, "bader_charges_e": {"Si85": 3.18, "F133": -0.89, "Al142": 2.44, "Cl143": -0.8}, "gap_eV": {"r²SCAN+rVV10": 4.66, "HSE06-D3(BJ)": 5.05}, "dipole_e_Å": -0.92}, {"state": "the path's end", "is": "a minimum", "energy_eV": -0.6, "lengths_Å": {"Cl143–Si85": 2.06, "Al142–F133": 1.68, "Al142–Cl143": 4.09, "F133–Si85": 4.42}, "stiff_vibrations_per_cm": [1444, 1449, 3022, 3094, 3098, 3564], "bonded_neighbours_Å": {"Si85": "N99 1.69, N94 1.72, N79 1.74, Cl143 2.06", "F133": "Al142 1.68", "Al142": "F133 1.68, F138 1.92, C145 1.93, Cl144 2.10", "Cl143": "Si85 2.06"}, "bader_charges_e": {"Si85": 3.18, "F133": -0.89, "Al142": 2.49, "Cl143": -0.78}, "gap_eV": {"r²SCAN+rVV10": 4.66, "HSE06-D3(BJ)": 5.05}, "dipole_e_Å": -1.24, "other_bonds_since_the_reactants": "F138–Al142 formed"}, {"state": "the surface after the step", "is": "a minimum", "lengths_Å": {"Cl143–Si85": 2.07}, "stiff_vibrations_per_cm": [3561], "bonded_neighbours_Å": {"Si85": "N99 1.69, N94 1.72, N79 1.73, Cl143 2.07", "Cl143": "Si85 2.07"}, "bader_charges_e": {"Si85": 3.18, "Cl143": -0.79}, "gap_eV": {"r²SCAN+rVV10": 4.66, "HSE06-D3(BJ)": 5.05}, "band_edges_from_the_vacuum_eV": {"r²SCAN+rVV10": {"highest_filled": -6.3, "lowest_empty": -1.64}, "HSE06-D3(BJ)": {"highest_filled": -6.95, "lowest_empty": -1.9}}, "dipole_e_Å": -0.96}, {"state": "the leaving gas", "is": "a molecule of AlCH₃ClF", "lengths_Å": {"Al142–F133": 1.64}, "stiff_vibrations_per_cm": [1443, 1444, 3033, 3102, 3123], "bonded_neighbours_Å": {"F133": "Al142 1.64", "Al142": "F133 1.64, C145 1.92, Cl144 2.09"}, "bader_charges_e": {"F133": -0.89, "Al142": 2.44}, "homo_lumo_gap_eV": {"r²SCAN+rVV10": 6.88, "HSE06-D3(BJ)": 7.41}}]}, "structures": {"about": "Positions in Å of the reacting groups and the atoms that hold them, with the vacuum along +z. The minima and saddles are r²SCAN+rVV10's. The slab is periodic in its plane, so two bonded atoms may be printed a cell apart.", "the path's start": "N79 2.00 1.40 11.53; Si85 1.53 2.26 12.93; N94 2.19 3.80 13.14; N99 -0.15 2.35 12.95; F133 2.04 1.36 14.23; F138 4.34 -2.71 14.25; Al142 2.10 1.33 16.15; Cl143 0.42 2.59 16.48; Cl144 3.99 2.28 16.37; C145 1.98 -0.56 16.52; H146 1.97 -0.75 17.60; H147 1.07 -1.00 16.11; H148 2.84 -1.12 16.13", "saddle 1": "N79 1.97 1.39 11.61; Si85 1.48 2.23 13.06; N94 2.22 3.76 13.18; N99 -0.18 2.42 12.90; F133 3.22 0.99 14.15; F138 4.34 -2.72 14.25; Al142 3.00 0.97 15.87; Cl143 0.96 1.77 15.35; Cl144 4.23 2.50 16.65; C145 2.92 -0.78 16.67; H146 2.66 -0.72 17.72; H147 2.18 -1.42 16.19; H148 3.88 -1.30 16.61", "saddle 2": "N79 1.98 1.39 11.57; Si85 1.51 2.24 13.01; N94 2.19 3.80 13.11; N99 -0.17 2.39 12.93; F133 4.55 -0.17 14.85; F138 4.37 -2.81 14.29; Al142 4.08 -0.59 16.39; Cl143 1.90 1.37 14.86; Cl144 5.38 0.11 17.85; C145 2.52 -1.65 16.76; H146 2.08 -1.36 17.72; H147 1.75 -1.56 16.00; H148 2.80 -2.71 16.83", "the path's end": "N79 1.98 1.39 11.57; Si85 1.51 2.23 13.02; N94 2.19 3.80 13.11; N99 -0.17 2.39 12.93; F133 4.55 -0.35 14.93; F138 4.38 -2.86 14.31; Al142 4.42 -1.74 15.88; Cl143 1.96 1.35 14.82; Cl144 6.27 -2.30 16.71; C145 2.74 -2.08 16.75; H146 2.67 -1.54 17.69; H147 1.88 -1.78 16.15; H148 2.62 -3.14 16.98"}, "notes_on_the_results": {"doubts": ["The crystal's own narrow channels run straight through the slab, to its held back. Its lowest empty level lies at its back.", "Another proposed path, which might be lower, came to nothing in DFT. The path has a hump, at which no saddle was found."]}, "run_times": ["search for a molecule's low forms with the learned potential OrbMol-v2, 2 runs (7 atoms): 12 to 16 s each on 8 vCPUs (AMD EPYC).", "search for the step's paths with the learned potential PET-MAD and D3(BJ) (148 atoms): 4,548 s on 16 vCPUs (Intel Xeon).", "r²SCAN+rVV10 relaxation, with the learned potential PET-MAD choosing the steps, 8 runs (141 to 148 atoms): 65 to 208 s each on 16 vCPUs (AMD EPYC, Intel Xeon).", "r²SCAN+rVV10 single point, with a search for lower electronic states, 13 runs (141 to 148 atoms): 65 to 119 s each on 16 vCPUs (AMD EPYC, AMD EPYC 9755, Intel Xeon, Intel Xeon 6975P-C).", "r²SCAN+rVV10 relaxation of a molecule in the DFT code, with the learned potential PET-MAD choosing the steps, 3 runs (7 atoms): 19 to 35 s each on 8 vCPUs (AMD EPYC).", "r²SCAN+rVV10 single point of a molecule in the DFT code, with a search for lower electronic states, 5 runs (7 atoms): 25 to 82 s each on 8 vCPUs (AMD EPYC, AMD EPYC 9755).", "r²SCAN+rVV10 search for saddles and their ends in the DFT code, with the learned potential PET-MAD choosing the steps (148 atoms): 2,618 s on 16 vCPUs (Intel Xeon).", "rev-vdW-DF2 single point of a molecule in the DFT code, with a search for lower electronic states, 4 runs (7 atoms): 22 to 67 s each on 8 vCPUs (AMD EPYC).", "RPBE single point of a molecule in the DFT code, with a search for lower electronic states, 4 runs (7 atoms): 15 to 33 s each on 8 vCPUs (AMD EPYC, AMD EPYC 9755).", "HSE06-D3(BJ) single point of a molecule in the DFT code, with a search for lower electronic states, 4 runs (7 atoms): 30 to 79 s each on 8 vCPUs (AMD EPYC, AMD EPYC 9755).", "ωB97M-V single point of a molecule in the DFT code, with a search for lower electronic states, 2 runs (7 atoms): 51 to 86 s each on 8 vCPUs (AMD EPYC).", "rev-vdW-DF2 single point, with a search for lower electronic states, 3 runs (141 atoms): 35 to 78 s each on 16 vCPUs (AMD EPYC, Intel Xeon).", "RPBE single point, with a search for lower electronic states, 3 runs (141 atoms): 25 to 36 s each on 16 vCPUs (AMD EPYC).", "HSE06-D3(BJ) single point, with a search for lower electronic states, 3 runs (141 atoms): 12 to 18 s each on one H200.", "ωB97M-V single point, with a search for lower electronic states, 3 runs (141 atoms): 25 to 32 s each on one H200.", "rev-vdW-DF2 single points on 5 structures in the DFT code, with a search for lower electronic states (148 atoms): 384 s on 16 vCPUs (Intel Xeon).", "RPBE single points on 5 structures in the DFT code, with a search for lower electronic states (148 atoms): 233 s on 16 vCPUs (Intel Xeon).", "HSE06-D3(BJ) single points on 5 structures in the DFT code, with a search for lower electronic states (148 atoms): 75 s on one H100.", "ωB97M-V single points on 5 structures in the DFT code, with a search for lower electronic states (148 atoms): 150 s on one H100.", "r²SCAN+rVV10 force constants by finite differences in the DFT code, 6 runs (141 to 148 atoms): 464 to 1,786 s each on 16 vCPUs (Intel Xeon).", "r²SCAN+rVV10 force constants by finite differences in the DFT code, 2 runs (7 atoms): 154 to 217 s each on 8 vCPUs (AMD EPYC).", "search for bound states with the learned potential PET-MAD and D3(BJ) (148 atoms): 517 s on 16 vCPUs (Intel Xeon).", "search for low forms with the learned potential PET-MAD and D3(BJ) (141 atoms): 1,810 s on 16 vCPUs (AMD EPYC).", "r²SCAN+rVV10 relaxation of a molecule in the DFT code, with the learned potential OrbMol-v2 choosing the steps, 2 runs (7 atoms): 20 to 31 s each on 16 vCPUs (AMD EPYC).", "a run of the DFT code that needed more memory, 2 runs (7 atoms): 47 to 75 s each on 8 vCPUs (AMD EPYC).", "ωB97M-V single point of a molecule in the DFT code, with a search for lower electronic states, 2 runs (7 atoms): 16 to 18 s each on one H200.", "single points of a molecule or a capped cluster in HSE06-D3(BJ), ωB97M-V, r²SCAN+rVV10, in a triple-zeta basis, in the DFT code, 8 runs (7 to 23 atoms): 5 to 134 s each on 8 vCPUs (AMD EPYC, Intel Xeon).", "CCSD(T) of a molecule or a capped cluster in a triple-zeta basis, with MP2 in a quadruple-zeta one, in the DFT code, 2 runs (16 atoms): 55 to 82 s each on 16 vCPUs (Intel Xeon).", "CCSD(T) of a molecule or a capped cluster in a triple-zeta basis, with MP2 in a quadruple-zeta one, in the DFT code, 2 runs (7 atoms): 12 to 16 s each on 8 vCPUs (AMD EPYC).", "CCSD(T) of a molecule or a capped cluster in a triple-zeta basis, with MP2 in a quadruple-zeta one, in the DFT code, 4 runs (23 atoms): 45 to 105 s each on 32 vCPUs (AMD EPYC, Intel Xeon)."]}